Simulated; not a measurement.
{"formula": "LiCuMgF6", "space_group": "P4_2nm", "property": "magnetic ground state among collinear orders", "method": {"name": "r²SCAN", "program": "dft", "known_error": "On insulators without a U in our tests, it told rightly whether a magnet has a net moment or is an antiferromagnet in 124 of 135, missed measured ordered moments by 0.4 μB on average, and gave an order to 9 of 22 that really have none. Its competing phases and elements may have used any of our builds. Put on one zero, their energies agreed within 0.13 meV per atom in nine of ten, but about one magnetic run in fifty ended in another state."}, "notes": ["The moments are spins alone, and a site's is that within a sphere whose radius is about 0.4 of its atom's shortest bond.", "A label such as F1 counts that element's sites, in the structure's order."], "caution": "Some of these results are doubtful; see the notes after them.", "values": {"magnetic_order": "antiferromagnetic", "kind_of_order_is_decided_in_this_method": true, "net_moment_μB_per_formula_unit": 0.0, "site_moments_μB": {"Cu": [1.24, -1.24], "F1": [0.13, -0.13], "F2": [0.12, -0.12], "F3": [0.11, -0.11]}, "list_of_orders": [{"order": "the ground state's order (spins opposed in half of the Cu–Cu pairs at 4.58 Å and half at 5.51 Å)", "energy_meV_per_magnetic_atom": -3.3}, {"order": "parallel spins", "energy_meV_per_magnetic_atom": 0}, {"order": "spins opposed in none of the Cu–Cu pairs at 4.58 Å and half at 5.51 Å", "energy_meV_per_magnetic_atom": 1.3}, {"order": "spins opposed in all of the Cu–Cu pairs at 4.58 Å and half at 5.51 Å", "energy_meV_per_magnetic_atom": 1.7}]}, "structure": {"cell": {"a": 4.578, "c": 8.925}, "sites": [["Li", "2a", 0, 0, 0], ["Cu", "2a", 0, 0, 0.3324], ["Mg", "2a", 0, 0, 0.6686], ["F", "4c", 0.1915, 0.1915, 0.4931], ["F", "4c", 0.1945, 0.1945, 0.1741], ["F", "4c", 0.2079, 0.2079, 0.8314]], "relaxed_in": "r²SCAN", "starting_structure": "a calculated one from the Alexandria database"}, "ground_state": {"method": "r²SCAN", "program": "dft", "energy_above_hull_meV_per_atom": 0}, "notes_on_the_results": {"notes": ["By their coarse meshes of k-points, the list's energies can be several meV off.", "Spins are opposed in half of the Cu–Cu pairs at 4.58 Å and in half at 5.51 Å. The spins form (100) layers 2.3 Å apart, two up and two down.", "This is the lowest state found from eight collinear starts. The list's distances and energies, per Cu, are from rougher runs with fewer k-points, on the structure relaxed from parallel spins. With the full k-points, and relaxed only where that promised a gain, this state lies 3.3 meV per Cu below parallel spins. Relaxing this order promised next to no gain, so its structure is the one to which the parallel start relaxed. The list leaves out further states, from +2.6 up.", "Without a U, the gap in r²SCAN of a compound with moments on an open d shell can be several times too narrow."]}}